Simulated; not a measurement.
{"material": "amorphous SiO₂/largely crystalline HfO₂ with an oxide layer of 75% Ge and 25% B", "family": "dipole layers between amorphous silica and largely crystalline hafnia", "design": {"dopant": "Ge", "codopant": "B", "share": 25}, "added_cations_1e14_per_cm2": {"B": 1.81, "Ge": 5.44}, "method": "Learned potentials made this structure. NEP89 quenched the two films, and PET-MAD relaxed them, and then, with every mass set to 25 u, melted the middle of the stack at 5000 K, held it at 3200 K for 4.5 ps, cooled it to 1400 K in 9 ps and then to 100 K, and relaxed it. r²SCAN at 500 eV (PAW, Γ point, dipole correction) then relaxed it for up to 12 steps, towards 0.12 eV/Å. Atoms tagged 0 stayed where the potentials put them, and those tagged 2 moved as one body. The undoped stacks' and crystalline oxides' values were calculated beforehand in the DFT code, with the same PAW files. A threshold shift is the vacuum step of a blank, which is the same stack with a layer of HfO₂, less this stack's.", "check_against_measurements": "This method missed its check: for six elements, differences between mean shifts were 0.32 V off, where 0.25 was allowed and predicting no change gives 0.44. That supports a large change's direction, and not its size. The other quantities are unchecked. No measured shift was compared for B. No measured shift was compared for Ge.", "limits": "There is no silicon channel, gate metal or fixed charge, and the layer was put at the interface by hand. The potentials have no explicit long-range electrostatics. PET-MAD's energies favour large dipoles more than r²SCAN's do, so it probably exaggerates differences between layers. The slab's free faces can set its gap. The melt's height is fixed by an assumed volume for each oxide, which the added thickness mostly repeats.", "note": "This is one small glass. Its step scatters from glass to glass by 0.6 to 1.2 V, depending on the layer, so only the mean of many is a prediction. A state's shares are as the DFT code divides it among the atoms, and another division would give other shares.", "zero_of_the_shifts": "The blank only adds HfO₂ to HfO₂, which should shift nothing, yet its vacuum step lies 0.26 ± 0.05 V from that of the stack with no layer, for an unknown cause. So the zero of these shifts is unsure by about that much, and those from the blank were mostly more negative than the measured ones. This layer's mean shift is negative from the blank and positive from the stack with no layer, so the calculation doesn't show which way it moves a threshold.", "threshold_shift_of_all_cells_V": {"mean": -0.161, "standard_error": 0.087, "cells": 124, "mean_from_the_stack_with_no_layer": 0.099}, "left_out_of_the_mean_because": "the gap was under 0.2 eV", "r2SCAN": {"vacuum_step_hafnia_less_silica_eV": -0.727, "slab_gap_eV": 0.024, "highest_filled_state_shares": {"O": 0.93, "Si": 0.0, "Hf": 0.04, "B": 0.0, "Ge": 0.02}, "lowest_empty_state_shares": {"O": 0.69, "Si": 0.01, "Hf": 0.01, "B": 0.0, "Ge": 0.29}, "threshold_shift_V": -1.134, "largest_force_left_eV_per_angstrom": 0.301, "dopants": {"B": {"effective_coordination_number": 2.97, "oxygen_bond_angstrom": 1.376, "share_of_its_oxygens_on_Si": 0.0, "share_of_its_oxygens_on_Hf": 0.83}, "Ge": {"effective_coordination_number": 3.91, "oxygen_bond_angstrom": 1.778, "share_of_its_oxygens_on_Si": 0.19, "share_of_its_oxygens_on_Hf": 0.44}}, "Si_O_Si_bridges": 45, "oxygens_on_one_Si": 6, "O_O_bonds": 0}, "structure_from_the_learned_potentials": {"cell_angstrom": [10.5, 10.5, 29.0], "elements": "O O O O Si O Si O O O O O Si O O Si Si Si O Si Si O O O Si O Si O O Si O O O Si O O O O O Si Si O O Si O O O O O Si Si O O O O O O Si Si O Si O O O Si Si O O Si O O Si O Hf Hf O O O O O O O O O O O O Hf O O Hf Hf O O O Hf Hf O O Hf O Hf Hf O Hf Hf Hf Hf O O Hf O Hf O O O O O O O O O O Hf O O O O Hf Hf Hf Hf O O O O Hf O Hf O O Hf O O B Ge O O O O Ge Ge O Ge O O O Ge O B O Ge O O O O O", "tags": "01001111001000010100011011110001001000001110110010001011111100011010110121211222221112211222122211121112112111222212111121112122211212222221211111111111111111111111111", "positions_angstrom": [[7.958, 3.794, 7.698], [6.24, 8.781, 10.107], [5.118, 6.359, 5.398], [9.864, 5.05, 6.147], [2.89, 9.694, 9.626], [1.152, 2.978, 10.049], [4.4, 3.557, 10.315], [6.785, 10.336, 12.172], [9.252, 0.925, 7.849], [0.346, 1.408, 5.716], [4.904, 4.46, 11.586], [6.62, 9.999, 7.712], [1.799, 3.466, 8.66], [5.679, 4.941, 7.486], [5.818, 0.955, 5.539], [0.089, 9.986, 14.861], [1.825, 1.175, 6.394], [6.337, 8.846, 11.729], [1.164, 7.209, 6.605], [4.845, 2.131, 6.089], [5.746, 4.946, 5.854], [5.945, 3.485, 9.696], [6.752, 2.5, 11.986], [1.703, 10.051, 6.399], [2.059, 1.818, 10.793], [4.968, 8.415, 12.403], [7.97, 6.471, 11.267], [7.549, 5.044, 11.872], [5.318, 7.782, 7.727], [0.31, 5.913, 7.179], [3.46, 8.271, 6.053], [3.594, 2.322, 11.059], [8.858, 8.914, 8.878], [5.643, 9.071, 8.661], [2.86, 9.053, 11.114], [2.117, 8.838, 8.478], [7.311, 4.863, 5.389], [4.976, 3.59, 5.337], [1.847, 2.175, 7.682], [2.095, 8.552, 6.879], [8.985, 7.351, 9.338], [0.141, 9.852, 13.197], [7.809, 0.845, 10.016], [9.296, 1.217, 6.22], [0.565, 4.7, 13.219], [3.346, 3.946, 9.124], [4.357, 10.012, 8.979], [9.771, 6.56, 8.204], [7.552, 6.584, 9.653], [6.4, 3.652, 8.171], [5.002, 7.804, 6.127], [8.697, 2.614, 5.644], [9.523, 6.962, 10.866], [8.28, 0.032, 5.67], [10.165, 10.441, 10.453], [9.026, 1.291, 12.315], [2.659, 7.334, 13.131], [9.022, 0.035, 9.253], [7.569, 1.156, 11.629], [3.299, 9.768, 13.84], [6.719, 10.214, 6.074], [3.318, 1.574, 5.816], [5.481, 2.404, 7.6], [1.218, 1.375, 12.076], [10.376, 0.44, 12.029], [8.514, 4.124, 6.201], [2.173, 0.614, 9.738], [6.064, 8.851, 5.45], [6.33, 4.043, 12.321], [7.386, 7.691, 12.153], [1.253, 4.799, 7.911], [3.394, 8.714, 12.644], [6.189, 2.454, 21.839], [8.818, 9.548, 19.546], [7.653, 2.452, 23.232], [0.352, 3.904, 16.198], [10.13, 4.163, 19.848], [0.936, 5.955, 21.842], [0.936, 9.459, 21.839], [0.938, 2.458, 21.848], [8.911, 9.468, 21.641], [3.7, 7.708, 23.598], [4.185, 3.704, 16.202], [8.981, 5.48, 15.008], [4.513, 9.856, 17.678], [6.506, 4.2, 23.661], [3.663, 9.469, 21.642], [0.753, 0.667, 18.269], [6.898, 8.976, 18.929], [3.698, 4.206, 23.608], [5.076, 7.703, 22.132], [7.658, 5.951, 23.23], [8.454, 4.454, 17.834], [1.261, 7.707, 23.651], [8.914, 2.455, 21.649], [5.07, 0.705, 22.131], [3.179, 10.087, 15.854], [7.02, 6.622, 19.049], [10.216, 6.308, 17.98], [10.32, 0.708, 22.134], [4.791, 0.693, 20.047], [6.016, 0.643, 18.35], [3.422, 9.52, 19.371], [6.511, 7.702, 23.657], [3.372, 6.019, 19.397], [6.203, 4.6, 18.537], [7.658, 9.456, 23.228], [3.256, 2.492, 19.542], [10.115, 0.726, 19.999], [2.251, 0.658, 19.742], [2.408, 5.955, 23.228], [6.185, 9.454, 21.842], [2.407, 2.456, 23.236], [8.946, 4.206, 23.605], [4.346, 2.084, 17.875], [1.254, 0.704, 23.66], [7.602, 0.742, 19.712], [4.737, 5.836, 18.079], [1.312, 0.334, 15.571], [7.554, 4.306, 20.098], [8.945, 0.704, 23.606], [10.069, 9.412, 18.037], [2.125, 5.935, 17.741], [8.915, 5.882, 19.494], [6.503, 0.705, 23.657], [4.813, 4.065, 19.994], [3.696, 0.708, 23.604], [1.257, 4.208, 23.663], [10.323, 7.707, 22.129], [8.474, 2.584, 19.456], [0.995, 7.782, 17.183], [10.322, 4.204, 22.137], [9.464, 1.756, 17.695], [8.913, 5.957, 21.645], [8.95, 7.708, 23.598], [3.665, 5.952, 21.645], [2.407, 9.459, 23.226], [3.663, 2.46, 21.65], [5.07, 4.201, 22.136], [5.062, 7.794, 19.907], [6.187, 5.95, 21.846], [0.872, 4.438, 18.082], [2.411, 7.804, 19.496], [3.108, 4.957, 14.094], [6.3, 7.792, 19.251], [5.047, 4.823, 15.173], [1.655, 2.488, 18.109], [9.271, 0.387, 15.056], [2.785, 8.065, 15.978], [2.037, 9.66, 17.709], [8.474, 1.324, 16.253], [8.148, 4.4, 16.089], [6.751, 2.601, 18.317], [0.196, 5.026, 14.884], [2.296, 4.296, 19.683], [7.13, 0.369, 16.724], [4.661, 6.515, 15.219], [2.204, 4.992, 12.491], [8.098, 2.802, 15.413], [4.201, 2.379, 16.505], [1.212, 6.371, 15.376], [2.922, 6.687, 14.822], [6.475, 4.909, 16.356], [0.032, 8.565, 15.586], [6.038, 4.172, 13.883], [9.622, 7.723, 20.104], [4.11, 1.361, 15.654]]}, "structure_after_r2SCAN": {"cell_angstrom": [10.5, 10.5, 29.0], "elements": "O O O O Si O Si O O O O O Si O O Si Si Si O Si Si O O O Si O Si O O Si O O O Si O O O O O Si Si O O Si O O O O O Si Si O O O O O O Si Si O Si O O O Si Si O O Si O O Si O Hf Hf O O O O O O O O O O O O Hf O O Hf Hf O O O Hf Hf O O Hf O Hf Hf O Hf Hf Hf Hf O O Hf O Hf O O O O O O O O O O Hf O O O O Hf Hf Hf Hf O O O O Hf O Hf O O Hf O O B Ge O O O O Ge Ge O Ge O O O Ge O B O Ge O O O O O", "tags": "01001111001000010100011011110001001000001110110010001011111100011010110121211222221112211222122211121112112111222212111121112122211212222221211111111111111111111111111", "positions_angstrom": [[7.958, 3.794, 7.698], [6.234, 8.794, 10.113], [5.118, 6.359, 5.398], [9.864, 5.05, 6.147], [2.888, 9.699, 9.599], [1.156, 3.0, 10.06], [4.386, 3.558, 10.282], [6.794, 10.333, 12.182], [9.252, 0.925, 7.849], [0.346, 1.408, 5.716], [4.851, 4.536, 11.517], [6.62, 9.999, 7.712], [1.799, 3.466, 8.66], [5.679, 4.941, 7.486], [5.818, 0.955, 5.539], [-0.178, 10.004, 14.69], [1.825, 1.175, 6.394], [6.325, 8.849, 11.731], [1.164, 7.209, 6.605], [4.845, 2.131, 6.089], [5.746, 4.946, 5.854], [5.934, 3.472, 9.697], [6.657, 2.497, 11.962], [1.703, 10.051, 6.399], [2.047, 1.834, 10.81], [4.932, 8.444, 12.393], [7.938, 6.475, 11.225], [7.536, 5.017, 11.776], [5.318, 7.782, 7.727], [0.31, 5.913, 7.179], [3.46, 8.271, 6.053], [3.57, 2.37, 11.083], [8.858, 8.914, 8.878], [5.643, 9.071, 8.661], [2.816, 8.961, 11.039], [2.117, 8.838, 8.478], [7.311, 4.863, 5.389], [4.976, 3.59, 5.337], [1.847, 2.175, 7.682], [2.095, 8.552, 6.879], [8.975, 7.355, 9.321], [-0.027, 9.824, 13.055], [7.751, 0.833, 9.99], [9.296, 1.217, 6.22], [0.562, 4.984, 12.846], [3.34, 3.96, 9.107], [4.357, 10.012, 8.979], [9.771, 6.56, 8.204], [7.527, 6.607, 9.616], [6.4, 3.652, 8.171], [5.002, 7.804, 6.127], [8.697, 2.614, 5.644], [9.488, 6.974, 10.859], [8.28, 0.032, 5.67], [10.15, 10.504, 10.383], [8.993, 1.386, 12.23], [2.646, 7.218, 13.024], [8.978, 0.041, 9.223], [7.52, 1.171, 11.593], [3.091, 9.684, 13.737], [6.719, 10.214, 6.074], [3.318, 1.574, 5.816], [5.481, 2.404, 7.6], [1.182, 1.382, 12.075], [10.315, 0.491, 11.946], [8.514, 4.124, 6.201], [2.201, 0.624, 9.772], [6.064, 8.851, 5.45], [6.293, 4.067, 12.232], [7.322, 7.648, 12.154], [1.253, 4.799, 7.911], [3.351, 8.668, 12.546], [5.765, 2.523, 21.575], [8.415, 9.615, 19.306], [7.23, 2.52, 22.968], [0.288, 3.966, 15.803], [9.745, 4.215, 19.664], [0.512, 6.023, 21.578], [0.512, 9.527, 21.575], [0.515, 2.526, 21.585], [8.488, 9.536, 21.378], [3.276, 7.777, 23.334], [4.344, 3.82, 16.181], [8.842, 5.423, 14.648], [4.186, 9.966, 17.429], [6.082, 4.268, 23.397], [3.239, 9.537, 21.379], [0.386, 0.706, 18.044], [6.545, 8.997, 18.662], [3.274, 4.275, 23.345], [4.652, 7.771, 21.869], [7.235, 6.02, 22.967], [8.661, 4.318, 17.51], [0.837, 7.776, 23.387], [8.49, 2.524, 21.386], [4.646, 0.773, 21.867], [2.9, 10.214, 15.697], [6.618, 6.63, 18.744], [9.975, 6.414, 17.852], [9.896, 0.776, 21.87], [4.406, 0.732, 19.773], [5.668, 0.755, 18.102], [3.082, 9.614, 19.137], [6.088, 7.771, 23.393], [2.984, 6.059, 19.148], [5.746, 4.593, 18.265], [7.235, 9.525, 22.964], [2.801, 2.561, 19.334], [9.697, 0.821, 19.728], [1.855, 0.714, 19.53], [1.984, 6.023, 22.964], [5.762, 9.522, 21.579], [1.983, 2.524, 22.972], [8.522, 4.275, 23.341], [3.952, 2.167, 17.696], [0.83, 0.773, 23.396], [7.208, 0.822, 19.441], [4.343, 5.96, 17.762], [1.008, 0.403, 15.36], [7.175, 4.359, 19.687], [8.522, 0.772, 23.342], [9.804, 9.385, 17.888], [1.821, 5.916, 17.418], [8.54, 5.93, 19.258], [6.079, 0.773, 23.393], [4.372, 4.174, 19.696], [3.272, 0.776, 23.341], [0.834, 4.277, 23.399], [9.9, 7.776, 21.865], [8.171, 2.625, 19.181], [0.774, 7.846, 17.135], [9.898, 4.272, 21.873], [9.089, 1.651, 17.402], [8.489, 6.026, 21.381], [8.526, 7.777, 23.334], [3.242, 6.021, 21.381], [1.983, 9.528, 22.962], [3.239, 2.528, 21.387], [4.647, 4.269, 21.872], [4.668, 7.845, 19.605], [5.763, 6.019, 21.582], [0.453, 4.449, 17.806], [1.988, 7.865, 19.104], [2.931, 4.959, 14.175], [5.918, 7.818, 18.949], [5.096, 4.985, 15.094], [1.24, 2.538, 17.882], [8.922, 0.279, 14.842], [2.605, 8.134, 15.939], [1.747, 9.797, 17.475], [8.097, 1.287, 15.965], [8.096, 4.366, 15.843], [6.478, 2.691, 17.937], [0.081, 5.133, 14.557], [1.864, 4.381, 19.42], [6.688, 0.423, 16.409], [4.584, 6.638, 15.033], [2.29, 5.338, 12.547], [7.858, 2.799, 15.127], [3.962, 2.504, 16.339], [0.98, 6.561, 15.074], [2.802, 6.741, 14.896], [6.521, 5.12, 16.22], [-0.217, 8.604, 15.487], [5.966, 4.279, 13.78], [9.167, 7.782, 19.846], [3.713, 1.571, 15.429]]}, "run_times": ["melt and quench of 2 cells with the learned potential PET-MAD, 64 runs (167 atoms): 2,628 to 5,734 s each on 4 vCPUs (AMD EPYC, Intel Xeon).", "r²SCAN relaxation, 127 runs (167 atoms): 89 to 947 s each on 16 vCPUs (AMD EPYC, Intel Xeon).", "HSE06 single point, 4 runs (167 atoms): 550 to 1,149 s each on 16 vCPUs (AMD EPYC, Intel Xeon)."]}